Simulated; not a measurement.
{"material": "amorphous Ge₃₂Sb₂₆Te₂₈Se₁₄", "nominal_atomic_percent": {"Ge": 32.0, "Sb": 26.0, "Se": 14.0, "Te": 28.0}, "how_its_cells_were_made": "A learned potential (a NEP) cooled 6 melts of about 100 atoms (starting temperature 1200 K) at 0.7 K/ps, under 0.3 GPa, and another, PET-MAD, annealed them. VASP, in r²SCAN+rVV10 without spin, then relaxed each glass's atoms and volume at 0 K. The melts were cooled under a load, which was chosen to bring six trial glasses near their measured densities. So fast a quench leaves more disorder than a real glass has, and the composition may really crystallise or unmix.", "cell": "Number 5 of 6. One cell's values scatter about the glass's.", "atoms_in_the_cell": {"Ge": 32, "Sb": 26, "Se": 14, "Te": 28}, "structure": {"method": "A learned potential's quench, last relaxed in r²SCAN+rVV10 by our DFT code.", "cubic_cell_side_angstrom": 14.518, "positions_angstrom": {"Ge": [[10.26, 14.0, 10.56], [14.03, 5.95, 12.47], [1.49, 5.8, 5.49], [8.26, 5.02, 4.76], [6.2, 8.72, 8.16], [4.26, 14.3, 13.7], [8.28, 14.34, 14.26], [14.05, 9.76, 7.54], [8.48, 10.46, 12.79], [9.39, 13.27, 6.96], [5.39, 6.71, 1.04], [5.92, 7.48, 6.02], [2.79, 11.73, 1.51], [10.17, 10.9, 0.09], [3.92, 8.57, 5.12], [12.8, 3.9, 11.71], [0.83, 9.41, 12.18], [10.32, 7.81, 7.41], [13.99, 1.98, 0.69], [6.05, 2.49, 9.43], [8.94, 6.82, 13.99], [3.38, 6.13, 8.53], [5.54, 13.49, 11.49], [12.94, 9.81, 12.18], [3.62, 0.73, 3.1], [9.26, 10.56, 10.44], [13.2, 1.15, 9.19], [13.3, 2.34, 4.47], [1.52, 0.75, 1.58], [10.39, 3.0, 12.18], [11.71, 10.62, 10.14], [9.88, 1.74, 1.08]], "Sb": [[2.24, 7.44, 3.38], [1.99, 2.03, 7.38], [4.6, 11.14, 5.25], [11.94, 7.53, 13.06], [13.92, 10.29, 1.52], [12.3, 0.62, 2.45], [7.03, 5.03, 8.95], [0.99, 11.97, 8.12], [1.85, 12.07, 5.36], [1.31, 7.14, 10.85], [13.73, 4.42, 1.73], [1.98, 2.89, 11.67], [12.63, 11.76, 13.97], [6.07, 4.15, 12.95], [12.06, 4.39, 5.76], [7.33, 0.29, 3.95], [5.51, 0.28, 7.92], [3.48, 0.06, 5.82], [10.79, 11.09, 4.51], [2.89, 10.08, 9.08], [14.16, 7.15, 8.45], [5.32, 11.25, 8.06], [4.01, 10.06, 14.24], [7.9, 1.04, 6.64], [12.53, 7.76, 1.33], [1.46, 8.72, 0.15]], "Se": [[7.38, 5.42, 0.97], [4.96, 7.59, 9.85], [12.36, 12.94, 10.15], [2.44, 7.98, 7.01], [13.92, 1.84, 12.76], [8.47, 11.4, 5.61], [8.48, 8.6, 9.15], [10.36, 13.94, 12.93], [7.29, 8.45, 13.0], [4.44, 3.96, 10.65], [8.4, 12.68, 9.68], [11.68, 10.31, 7.73], [6.83, 12.17, 13.26], [10.59, 5.23, 3.81]], "Te": [[9.91, 8.77, 1.65], [1.74, 13.43, 14.13], [3.64, 2.31, 14.12], [1.19, 5.22, 14.39], [14.12, 3.7, 9.39], [2.3, 0.62, 9.9], [2.28, 11.5, 11.54], [8.71, 5.12, 11.54], [10.52, 1.7, 9.19], [9.33, 2.27, 3.6], [14.06, 0.71, 6.56], [9.08, 12.61, 1.7], [5.6, 2.44, 3.28], [7.12, 1.23, 11.5], [11.65, 6.94, 9.64], [8.01, 7.76, 4.62], [14.25, 9.96, 4.94], [0.03, 13.52, 2.98], [10.86, 4.05, 0.25], [11.36, 13.72, 5.17], [5.09, 5.05, 6.63], [9.3, 4.9, 7.34], [3.94, 5.36, 2.69], [4.44, 6.5, 13.13], [5.52, 9.14, 1.95], [5.02, 13.41, 1.69], [13.5, 6.67, 5.02], [1.15, 3.33, 3.73]]}}, "density": {"method": "The volume that VASP's r²SCAN+rVV10 gave after the learned potential's quench.", "known_error": "It was about 4% under the measured density in 32 chalcogenide glasses and films.", "g_per_cm3": 5.52}, "thermal_conductivity": {"method": "Calculated by the harmonic theory of Allen and Feldman, in r²SCAN+rVV10 without spin, by our plane-wave PAW DFT code. That relaxed the cell's atoms again at its volume, to 0.003 eV/Å, and found its force constants by perturbation theory, at 300 eV and Γ. They were interpolated to 4×4×4 wavevectors. The long-ranged forces of the Born charges are left out in this cell, where the filled and empty levels at that k-point, which may be a defect's, lie within 0.5 eV, and the levels there are smeared by 0.05 eV. A mode's diffusivity sums its couplings to the others by the heat flux, and we gave that sum's delta function a Gaussian's standard deviation of 0.33 meV, which is four spacings of the lower half of the modes. The modes have Bose–Einstein statistics, and the structure is frozen at every temperature. Anharmonicity, the long free paths of sound waves, any electrons' heat and a film's interfaces are left out.", "known_error": "It usually reads low, and it failed its check on changes. For about 35 chalcogenide glasses and films at room temperature, it gave a median of about 0.75 of the measured value, and 0.6 to 1.15 for eight in ten. Most bulk selenides read about 0.7, as did Ge₂Sb₂Te₅, the best-measured film, while one laboratory's films and two Te-rich glasses mostly read high. It followed the changes among bulk Ge–Ga–Se glasses, but among like tellurides it did worse than assuming none. Other temperatures are unchecked, and many such glasses soften or crystallise below 600 K.", "at_300_k_w_per_m_k": 0.159, "along_x_y_and_z_at_300_k_w_per_m_k": [0.169, 0.153, 0.155], "by_temperature_w_per_m_k": {"100 K": 0.149, "150 K": 0.155, "200 K": 0.157, "250 K": 0.159, "300 K": 0.159, "400 K": 0.16, "500 K": 0.16, "600 K": 0.16}}, "run_times": ["r²SCAN+rVV10 relaxation, perturbation theory and Allen–Feldman sums in our DFT code (100 atoms): 1,219 s on 16 vCPUs (AMD EPYC)."]}